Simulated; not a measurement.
{"formula": "Rb2WO4", "space_group": "C2/m", "property": "point defect", "of": {"defect": "Co on W's site"}, "method": {"name": "r²SCAN supercell at one k-point, searched from several starting structures in PBEsol, relaxed in VASP, given its energies by single points in our DFT code, corrected for its size, and set against HSE06's band edges", "program": "VASP 6.6.1 for the supercells' structures, with our DFT code for their energies, our DFT code for the band edges and the permittivity, and pydefect 0.10.1 for the correction", "known_error": "Twenty-nine levels of Ti to Cu, nearly all in tetrahedral semiconductors, were 0.2 eV from measured ones on average, but both in gaps of over 3.5 eV were 0.8 too high; formation energies were 0.5 eV off for Schottky and Frenkel pairs, nearly all in halides, and a like calculation of neutral oxygen vacancies was 0.8 eV off. All those tests but the oxygen vacancies' had VASP's energies for the supercells, and not our DFT code's. The cells weren't relaxed again in our DFT code, which would usually change the energies only slightly. A capture's relaxation and emission peak are more sensitive to that."}, "notes": ["Charges from +1 to −4 were calculated, in a supercell of 56 atoms whose images lie 10.1 Å apart. There, at one mean-value k-point, away from Γ, VASP relaxed 30 defect structures with PBEsol, and then, with r²SCAN, the best at each charge that the defect held. A relaxation stops, often at its first step in the second functional, once it is predicted to gain under 4 meV more in the first or 8 meV in the second, and that gain is counted. One that runs out of steps may have up to 50 meV left. The size correction (after Kumagai and Oba) uses a static permittivity of 5.0 to 8.0 by axis.", "The remaining notes are on the crystal's structure and ground state.", "In a wide-gap oxide of Ti, V, Nb, Ta, Mo or W, the gap in r²SCAN is typically 0 to 15% below the measured edge of absorption, by our tests."], "caution": "Some of these results are doubtful; see the notes after them.", "values": {"host_band_gap_eV": 6.17, "stable_charges": [1, 0, -1, -2], "transition_levels": [{"charges": "+1/0", "above_valence_band_eV": 1.41, "below_conduction_band_eV": 4.76}, {"charges": "0/-1", "above_valence_band_eV": 3.32, "below_conduction_band_eV": 2.86}, {"charges": "-1/-2", "above_valence_band_eV": 4.76, "below_conduction_band_eV": 1.42}], "formation_energy_with_fermi_level_at_valence_band_top_eV": {"+1": 0.28, "0": 1.69, "-1": 5.01, "-2": 9.77, "-3": 16.91}, "formation_energy_with_fermi_level_in_mid_gap_eV": 1.69, "growth_for_these_energies": {"favours_the_defect": "most", "chemical_potentials_from_elements_at_0_K_eV": {"Co": -1.98, "W": -8.59}, "in_equilibrium_with": ["O₂ gas at 1000 K and 1 bar", "solid Rb₂CoO₃ from Alexandria"]}, "unpaired_electrons": {"+1": 2, "0": null, "-1": null, "-2": 5}, "capture_of_a_carrier": {"charge_before": -2, "captures": "hole", "zero_phonon_line_eV": 4.76, "relaxation_energy_eV": 1.1, "mean_phonon_energy_meV": 59, "huang_rhys_factor": 18.5, "classical_barrier_to_nonradiative_capture_eV": 3.06, "emission_peak_if_radiative_eV": 3.66, "emission_width_at_300_K_eV": 0.66}}, "structure": {"cell": {"a": 12.874, "b": 6.27, "c": 7.874, "beta": 115.82}, "sites": [["Rb", "4i", 0.0104, 0, 0.2368], ["Rb", "4i", 0.3444, 0, 0.2553], ["W", "4i", 0.3257, 0, 0.7774], ["O", "4i", 0.1746, 0, 0.6258], ["O", "4i", 0.4097, 0, 0.6472], ["O", "8j", 0.1421, 0.2681, 0.0782]], "relaxed_in": "r²SCAN", "starting_structure": "a measured one from the Crystallography Open Database"}, "ground_state": {"method": "r²SCAN", "program": "our DFT code", "energy_above_hull_meV_per_atom": 0, "magnetic_order": "none"}, "notes_on_the_results": {"notes": ["Aligned by the mean electrostatic potential, HSE06's valence-band top lies 0.71 eV below r²SCAN's, and its conduction-band bottom 0.23 eV above r²SCAN's, whose gap is 5.24 eV with the supercell's settings. These values leave out spin–orbit coupling, which hardly changes the ground state's gap. Unless it is said below, a deep level stays put while those edges move, so its depth changes by that edge's shift.", "The formation energies and levels are from single points in our DFT code with r²SCAN, at the same k-point, on the structures that VASP relaxed: the perfect cell's and the defect's at charges of +1, 0, −1, −2, −3 and −4. The elements' energies are our DFT code's too, as the chemical potentials are. The structures, the spins, the orbitals that decide which states count and the relaxation that follows a capture are VASP's. So are r²SCAN's own gap and band edges above, and the energy by which the perfect crystal traps a carrier, which therefore compares only roughly with the energies here.", "At a charge of −2, with five unpaired electrons and 66% of the atoms' spin on one Co, it has 4 O at 1.81 Å, where W had 4 O at 1.78 Å. At a charge of −1, with four unpaired electrons and 64% of the atoms' spin on one Co, it has 4 O at 1.74 Å, where W had 4 O at 1.78 Å. At a charge of 0, with one unpaired electron and 57% of the atoms' spin on one Co, it has 4 O at 1.66 Å, where W had 4 O at 1.78 Å. At a charge of +1, with two unpaired electrons and 49% of the atoms' spin on one Co, it has 4 O at 1.64 Å, where W had 4 O at 1.78 Å.", "At a charge of −2 the defect can capture a hole from the valence-band top, which frees 4.76 eV. The atoms then move, by 3.0 amu^½ Å in mass-weighted distance, and give 1.10 eV to phonons, so the emission peaks at 3.66 eV. Of that relaxation, 0.48 eV is the correction for the cell's size, mostly for the ions' polarisation beyond it. The motion and its forces are only those within the cell. By the forces that set off that motion, the phonons' mean energy is 59 meV, and so the Huang–Rhys factor is 18. That makes the band 0.60 eV wide at half its height in the cold, and 0.66 eV at 300 K. The two states' parabolas cross 3.1 eV up, which is the classical barrier to capture without light. Any error in HSE06's gap passes into these energies. Stiff modes rule the phonons' mean energy, so the Huang–Rhys factor is a lower bound. This isn't the light of a transition within Co's own d or f shells, which wasn't calculated. The hole is taken from its band's edge, though by this method it first traps itself in this crystal, by 0.66 eV, which would lower the zero-phonon line by as much. In our tests in GaN, this method's emission peaks were 0.15 to 0.9 eV too low.", "Where Co has a partly filled d or f shell, its levels are less sure, since r²SCAN misplaces such a shell. The spin isn't settled, since with three unpaired electrons the charge of 0 lies only about 0.10 eV higher than with one; and with no unpaired electrons the charge of −1 lies only about 0.04 eV higher than with four.", "O₂ is taken as no richer than at 1000 K and 1 bar, and all else is at 0 K. With the Fermi level near enough to the conduction-band bottom its energy is below zero, so it would form until it had pushed the Fermi level back.", "The size correction reaches 3.0 eV, so the energy at a charge of −3 is less sure. Only the nearest neighbours are listed, so longer bonds may be left out. In such a compound of W, HSE06's gap may be too wide as well as too narrow, and the levels' depths err with it. The edges' error also passes into the formation energies of charged states, and of those with a shallow or localised carrier.", "At one or more charges, the potentials at the distant atoms, on which the correction for the supercell's size is aligned, disagree among themselves. So that correction is unusually uncertain there, and the values that it's likeliest to spoil aren't given."]}, "run_times": {"this_property": ["Our DFT code, r²SCAN single point (14 atoms, 36 k-points): 11 s on 4 vCPUs (Intel Xeon Platinum 8259CL).", "Our DFT code, HSE06 single point with band energies (14 atoms, 3×3×3 k-mesh, bands at 3 k-points): 88 s on 16 vCPUs (Intel Xeon).", "Our DFT code, r²SCAN single point with band energies (14 atoms, 75 k-points, bands at 4 k-points): 16 s on 4 vCPUs (Intel Xeon 6975P-C).", "Our DFT code, r²SCAN DFPT Γ-point phonons, permittivity and Born charges with their ground state (14 atoms, 36 k-points, further k-points of its own for the field's response): 51 s on 4 vCPUs (Intel Xeon 6975P-C).", "pydefect, finite-size charge corrections, 35 runs: 1 to 3 s each on 4 vCPUs, summing to 72 s.", "Our DFT code, r²SCAN single point, 7 runs (56 atoms, 1 k-point): from 49 s (spin-polarised, charged cell) to 3.9 min (spin-polarised) on 4 vCPUs (Intel Xeon), summing to 11 min.", "Its runs, timed or not, include those on the perfect crystal, and any on an element, but not those behind its hull of competing phases."]}}